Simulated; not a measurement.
{"formula": "Sc6Te3Se2S", "space_group": "C2/m", "property": "band gap", "method": {"name": "HSE06, without phonons or spin–orbit coupling, but for the values that name the coupling", "program": "dft", "known_error": "In our tests HSE06 closed several narrow gaps, of up to 0.3 eV, and an optical one of 0.75 eV. A zero can also be false where the real crystal has a lower symmetry."}, "notes": ["The calculation keeps the crystal's symmetry, so it could miss a gap that needs orbitals or charges to order, or atoms to pair."], "caution": "The crystal's structure or ground state is in some doubt; see the notes after the results.", "structure": {"cell": {"a": 6.865, "b": 11.898, "c": 6.965, "beta": 109}, "sites": [["Sc", "4i", 0.2702, 0, 0.7125], ["Sc", "8j", 0.2193, 0.3495, 0.7071], ["Te", "2a", 0, 0, 0], ["Te", "4g", 0, 0.3268, 0], ["Se", "4h", 0, 0.1658, 0.5], ["S", "2d", 0, 0.5, 0.5]], "relaxed_in": "r²SCAN", "starting_structure": "a calculated one from the Alexandria database"}, "values": {"band_gap_eV": 0.0, "band_gap_with_spin_orbit_eV": 0.0}, "ground_state": {"method": "r²SCAN", "program": "dft", "energy_above_hull_meV_per_atom": 38, "band_gap_eV": 0.0, "band_gap_with_spin_orbit_eV": 0.0, "magnetic_order": "none"}, "notes_on_the_results": {"notes": ["The bands touch, cross or nearly do, so any gap is under 0.05 eV.", "The band edges aren't followed once the gap has closed, so how far the bands overlap or have crossed is unknown.", "When HSE06 is made self-consistent with spin–orbit coupling, any gap is still under 0.05 eV.", "The remaining notes are on the crystal's structure and ground state.", "The ground state's bands, in r²SCAN, touch or overlap only slightly, and that functional can close a real gap."]}, "run_times": {"this_property": ["HSE06 single point with band energies (12 atoms, 4×4×4 k-mesh, bands at 2 k-points): 30 s on 16 vCPUs (AMD EPYC).", "HSE06+SOC single point with band energies (12 atoms, 4×4×4 k-mesh, bands at 1 k-point): 2.9 min on 32 vCPUs (AMD EPYC).", "Together these used 1.7 vCPU-hours."]}}